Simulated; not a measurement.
{"formula": "FeTi4Te8", "space_group": "C2/m", "property": "band gap", "method": {"name": "HSE06, without phonons or spin–orbit coupling", "program": "dft", "known_error": "In our tests HSE06 left no gap in two magnets that are measured to have one of about 1 eV or more."}, "notes": ["The calculation keeps the crystal's symmetry, so it could miss a gap that needs orbitals or charges to order, or atoms to pair.", "The remaining notes are on the crystal's structure and ground state.", "r²SCAN+rVV10 can give a metal moments that are too large, or that the real one lacks, and can choose the wrong order.", "r²SCAN puts the magnetic metals Cr, Fe and Co too low in energy beside many of their compounds, so this crystal's energy above the hull may be too high."], "structure": {"cell": {"a": 12.721, "b": 7.723, "c": 9.206, "beta": 133.55}, "sites": [["Fe", "2a", 0, 0, 0], ["Ti", "4h", 0, 0.2655, 0.5], ["Ti", "4i", 0.2494, 0, 0.0115], ["Te", "4i", 0.0447, 0, 0.3373], ["Te", "4i", 0.4508, 0, 0.6688], ["Te", "8j", 0.2044, 0.2573, 0.1703]], "relaxed_in": "r²SCAN+rVV10", "starting_structure": "a guess, made by putting other elements into another crystal's structure, and relaxing or resizing it with learned potentials"}, "values": {"band_gap_eV": 0.0}, "ground_state": {"method": "r²SCAN+rVV10", "program": "dft", "energy_above_hull_meV_per_atom": 41, "band_gap_eV": 0.0, "band_gap_with_spin_orbit_eV": 0.0, "magnetic_order": "ferrimagnetic", "kind_of_order_is_decided_in_this_method": false}, "notes_on_the_results": {"notes": ["Neither spin has a gap at the Fermi level in HSE06."]}, "run_times": {"this_property": ["HSE06 single point with band energies, 2 runs (26 atoms, 24 k-points, bands at 10 k-points, spin-polarised): 5.0 to 6.6 min each on 32 vCPUs (Intel Xeon).", "PBEsol+U single point, 6 runs (26 atoms, 4 k-points, spin-polarised): 17 s to 1.8 min each on 4 vCPUs (AMD EPYC), summing to 5.2 min.", "PBEsol+U search for the lowest filling of the orbitals (26 atoms, 4 k-points, spin-polarised, light settings): 2.6 min on 16 vCPUs (AMD EPYC).", "Together these used 7.2 vCPU-hours."]}}